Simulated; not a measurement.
{"formula": "LuBiO3", "space_group": "Pnma", "property": "point defect", "of": {"defect": "Yb on Bi's site"}, "method": {"name": "r²SCAN supercell at one k-point, searched from several starting structures in PBEsol, corrected for its size, and set against HSE06's band edges", "program": "VASP 6.6.1, with our DFT code for the band edges and the permittivity, and pydefect 0.10.1 for the correction", "known_error": "Levels of a 4f shell weren't checked against measurement, but in r²SCAN Eu's lay 1.1 and 2.9 eV nearer the valence band, in two crystals, than an empirical model of spectra puts them; formation energies were 0.5 eV off for Schottky and Frenkel pairs, nearly all in halides, and a like calculation of neutral oxygen vacancies was 0.8 eV off."}, "notes": ["Charges from +1 to −1 were calculated, in a supercell of 80 atoms whose images lie 11.4 Å apart. There, at one mean-value k-point, away from Γ, VASP relaxed eight defect structures with PBEsol, and then, with r²SCAN, the best at each charge that the defect held. A relaxation stops, often at its first step in the second functional, once it is predicted to gain under 4 meV more in the first or 8 meV in the second, and that gain is counted. One that runs out of steps may have up to 50 meV left. The size correction (after Kumagai and Oba) uses a static permittivity of 25 to 45 by axis.", "The band edges are HSE06's, by our DFT code, 4.0 eV apart. Aligned by the mean electrostatic potential, HSE06's valence-band top lies 0.46 eV below r²SCAN's, and its conduction-band bottom 0.17 eV above r²SCAN's, whose gap is 3.33 eV with the supercell's settings. These values leave out spin–orbit coupling, which narrows the ground state's gap by 0.46 eV. Unless it is said below, a deep level stays put while those edges move, so its depth changes by that edge's shift.", "Only the nearest neighbours are listed, so longer bonds may be left out.", "The remaining notes are on the crystal's structure and ground state.", "With spin–orbit coupling a gap in r²SCAN is usually too narrow, so it needn't be nearer the real one than the gap without."], "caution": "Some of these results are doubtful; see the notes after them.", "structure": {"cell": {"a": 6.122, "b": 8.282, "c": 5.683}, "sites": [["Lu", "4a", 0, 0, 0], ["Bi", "4c", 0.0333, 0.25, 0.4878], ["O", "4c", 0.4538, 0.25, 0.639], ["O", "8d", 0.1828, 0.5635, 0.669]], "relaxed_in": "r²SCAN", "starting_structure": "a calculated one from the Open Quantum Materials Database"}, "values": {"stable_charges": null, "transition_levels": null, "formation_energy_with_fermi_level_at_valence_band_top_eV": null, "formation_energy_with_fermi_level_in_mid_gap_eV": null}, "ground_state": {"method": "r²SCAN", "program": "our DFT code", "energy_above_hull_meV_per_atom": 36, "magnetic_order": "none"}, "notes_on_the_results": {"notes": ["The defect's levels aren't settled, since at a charge of +1, 0 and −1 a run didn't finish or didn't settle.", "The study goes on without counting those runs of the defect, so none of the numbers below is settled. That leaves no calculated state at a charge of +1 and 0, though one there may be stable. It may lie far lower, so any formation energy below may be far too high, and any charge beyond those that were calculated is a guess. As the Fermi level rises through the gap, the defect's charge goes from 0 to −1. (0/−1) isn't settled: at a charge of 0, a state that holds its hole may be missing. It isn't known whether the defect can turn positive.", "At a charge of −1, it has 6 O at 2.27 to 2.69 Å, where Bi had 3 O at 2.18 to 2.22 Å.", "Formation energy, not settled: 1.13 eV with the Fermi level in mid-gap (3.09 eV or less at the valence-band top and −0.85 eV at the conduction-band bottom), under the conditions of growth that favour the defect most, with chemical potentials, counted from the elements at 0 K, of −7.02 eV for Yb and −1.56 eV for Bi, in equilibrium with solid Bi₂O₃ from the Materials Project and solid Yb₂O₃ from the Materials Project. Where the energy is below zero, the defect would form until it had moved the Fermi level. These energies put the crystal 36 meV per atom above its competing phases of other formulas, so it is taken as level with them, which narrows the chemical potentials' range or fixes them.", "At a charge of +1 and −1 at least one starting structure didn't settle, or rearranged the whole cell, and is left out. Where Yb has a partly filled d or f shell, its levels are less sure, since r²SCAN misplaces such a shell. Spin–orbit coupling is left out, though it is strong in the f shell of Yb. Not every starting structure settled in the search for a distortion that traps a hole at a charge of −1, so a lower state at a charge of 0 may have been missed.", "These further numbers aren't settled. With a calculated band mass of 1.6 free-electron masses, a hydrogen-like model would bind the hole at a charge of 0 by roughly 0.023 eV.", "Another form of this crystal is 5 meV per atom lower, so this one may be unstable to a distortion that this supercell can't hold.", "The remaining notes are on the crystal's structure and ground state.", "Without spin–orbit coupling, a wide gap in r²SCAN of an oxide of Bi is typically within about 10% of the measured edge of absorption."]}, "run_times": {"this_property": ["Our DFT code, r²SCAN single point (20 atoms, 36 k-points): 10 s on 4 vCPUs (AMD EPYC).", "Our DFT code, HSE06 single point with band energies (20 atoms, 24 k-points, bands at 3 k-points): 95 s on 16 vCPUs (AMD EPYC).", "Our DFT code, r²SCAN single point with band energies (20 atoms, 64 k-points, bands at 4 k-points): 17 s on 4 vCPUs (AMD EPYC).", "Our DFT code, r²SCAN DFPT Γ-point phonons, permittivity and Born charges with their ground state (20 atoms, 36 k-points, further k-points of its own for the field's response): 74 s on 16 vCPUs (AMD EPYC).", "pydefect, finite-size charge corrections, 2 runs: 2 to 3 s each on 4 vCPUs.", "Its runs, timed or not, include those on the perfect crystal, and any on an element, but not those behind its hull of competing phases."]}}